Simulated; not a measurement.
{"formula": "LiF", "space_group": "Fm-3m", "property": "dielectric response", "method": {"name": "r²SCAN perturbation theory, at 0 K", "program": "dft", "known_error": "In our tests against measurements, in r²SCAN, electronic permittivities of main-group and closed-shell compounds were typically 4% too high (65 crystals), and static ones under 20 were 4% off (85, mostly measured at room temperature)."}, "notes": ["The indices and the reflectance, at normal incidence, hold well below the gap and above the vibrations, and the polarisability is by Clausius and Mossotti's relation.", "The listed frequencies are harmonic, at Γ and transverse, with each degenerate set given once. Stability away from Γ wasn't calculated.", "The remaining notes are on the crystal's structure and ground state.", "The gap of a halide in r²SCAN is typically 25 to 35% too narrow, by our tests."], "caution": "The crystal's structure or ground state is in some doubt; see the notes after the results.", "structure": {"cell": {"a": 3.99}, "sites": [["Li", "4a", 0, 0, 0], ["F", "4b", 0.5, 0.5, 0.5]], "relaxed_in": "r²SCAN", "starting_structure": "a measured one from the Crystallography Open Database"}, "values": {"static_permittivity": 8.51, "electronic_permittivity": 1.99, "ionic_permittivity": 6.52, "refractive_index": 1.41, "principal_refractive_indices": [1.412, 1.412, 1.412], "birefringence": 0.0, "reflectance_below_the_gap": 0.029, "electronic_polarisability_Å3_per_formula_unit": 0.94, "static_permittivity_tensor": [[8.51, 0, 0], [0, 8.51, 0], [0, 0, 8.51]], "electronic_permittivity_tensor": [[1.99, 0, 0], [0, 1.99, 0], [0, 0, 1.99]], "born_charges_e": [{"site": "Li", "mean": 1.04}, {"site": "F", "mean": -1.04}], "infrared_active_frequencies_cm-1": [319], "permittivity_that_each_adds": [6.52], "other_optical_frequencies_cm-1": [], "highest_polar_longitudinal_frequency_cm-1": 659}, "measured": ["The measured highest infrared-active phonon that isn't an LO mode is 306 cm⁻¹, by far-infrared transmission, on a film (quoted by Fuller, thesis, 1965).", "The measured static permittivity is 8.9 (quoted by Stupka, arXiv:1601.08107, 2016).", "The measured electronic permittivity is 1.92 (quoted by Riemelmoser et al., Nature Communications, 2026).", "The measured refractive index is 1.391, for light of 589 nm (quoted by Swanson and Tatge, 1953).", "A measured frequency includes anharmonicity, which a harmonic one leaves out, and a mode that the measurement doesn't see can lie higher.", "A static permittivity can change greatly with temperature where a phonon is soft.", "An index that is measured with visible or near-infrared light lies above its long-wavelength limit, and the more so the nearer the light is to the gap.", "Measured: electronic permittivity 1.91 (squared refractive index extrapolated from visible to infinite wavelength).", "Measured: electronic permittivity 1.96.", "Measured: electronic permittivity 1.92 (rocksalt, long-wavelength electronic).", "Measured: highest zone-centre phonon 305.2 cm⁻¹.", "Measured: refractive index 1.39 (at 580 nm).", "Measured: refractive index 1.36 (at 3500 nm).", "Measured: static permittivity 9 (298 K).", "Measured: static permittivity 9.27 (NaCl structure).", "Measured: zone-centre LO phonon 659 cm⁻¹ (NaCl type).", "Measured: zone-centre LO phonon 637 cm⁻¹.", "Measured: zone-centre LO phonon 669 cm⁻¹."], "ground_state": {"method": "r²SCAN", "program": "dft", "energy_above_hull_meV_per_atom": 0, "magnetic_order": "none"}, "notes_on_the_results": {"notes": ["The ions' part of the static permittivity comes from the vibration at 319 cm⁻¹, whose kinetic energy is 73% Li and 27% F.", "The structure's symmetry forbids piezoelectricity.", "The remaining notes are on the crystal's structure and ground state.", "Learned potentials relaxed some other structures of this formula and put them higher, and DFT didn't calculate them, so one may still be lower."]}, "run_times": {"this_property": ["r²SCAN DFPT Γ-point phonons, permittivity and Born charges with their ground state (2 atoms, 8×8×8 k-mesh, further k-points of its own for the field's response): 7 s on 4 vCPUs (Intel Xeon)."]}}